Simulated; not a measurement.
{"formula": "Ca2FeN2", "space_group": "C2/m", "property": "band gap", "method": {"name": "HSE06, without phonons or spin–orbit coupling", "program": "dft", "known_error": "In our tests on 44 magnetic insulators of 3d metals, HSE06 missed the measured gap, mostly an edge of absorption, by 0.7 eV on average, and was usually too wide."}, "notes": ["Whether the gap is direct is judged in the zone of the magnetic cell, which is twice as large as the crystal's primitive cell and folds its bands.", "HSE06 can open a false gap in a magnetic chalcogenide, pnictide or intermetallic compound of V, Cr, Fe, Co or Ni that is really a metal, or make a real gap far too wide: in one of our tests three times the measured one.", "The remaining notes are on the crystal's structure and ground state.", "r²SCAN can choose the wrong magnetic order, or give one to a crystal that really has none."], "values": {"band_gap_eV": 1.42, "gap_type": "indirect", "least_direct_gap_eV": 1.65}, "structure": {"cell": {"a": 10.836, "b": 4.957, "c": 6.777, "beta": 121.01}, "sites": [["Ca", "4i", 0.0392, 0, 0.2652], ["Ca", "4i", 0.3222, 0, 0.9069], ["Fe", "4i", 0.3706, 0, 0.376], ["N", "4i", 0.1876, 0, 0.1117], ["N", "4i", 0.4797, 0, 0.6981]], "relaxed_in": "r²SCAN", "starting_structure": "a calculated one from the Materials Project"}, "ground_state": {"method": "r²SCAN", "program": "dft", "energy_above_hull_meV_per_atom": 0, "band_gap_eV": 0.64, "magnetic_order": "antiferromagnetic"}, "run_times": {"this_property": ["HSE06 single point with band energies (20 atoms, 24 k-points, bands at 4 k-points, spin-polarised): 4.9 min on 16 vCPUs (AMD EPYC)."]}}